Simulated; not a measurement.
{"formula": "ZrSeSI2", "space_group": "P-1", "property": "electric field gradients and quadrupole couplings", "method": {"name": "r²SCAN+rVV10", "program": "dft", "known_error": "In our tests on 74 crystals, 83 quadrupole couplings of various elements lay typically 10% from the measured ones, and within 25% four times in five, though small ones can be far off."}, "notes": ["The gradients are for atoms at rest. Vzz is the tensor's principal value of largest size. A coupling is the size of eQVzz/h, for the isotope's tabulated quadrupole moment Q (Stone, IAEA, INDC(NDS)-0833, 2021). A site's number counts its element's sites in the structure's order.", "Spin–orbit coupling is left out, which can move the gradients at and beside I. In our tests it moved some heavy elements' by next to nothing, and Bi's in Bi₂Se₃ by over half.", "The remaining notes are on the crystal's structure and ground state.", "The gap in r²SCAN+rVV10 is typically 20 to 30% too narrow, by our tests."], "structure": {"cell": {"a": 7.257, "b": 7.277, "c": 8.175, "alpha": 64.94, "beta": 61, "gamma": 60.09}, "sites": [["Zr", "2i", 0.1369, 0.1331, 0.0019], ["Se", "2i", 0.1588, 0.0581, 0.687], ["S", "2i", 0.2896, 0.7758, 0.9033], ["I", "2i", 0.0253, 0.4053, 0.2464], ["I", "2i", 0.4302, 0.8037, 0.2467]], "relaxed_in": "r²SCAN+rVV10", "starting_structure": "a calculated one from the Open Quantum Materials Database"}, "values": {"sites": {"Zr": {"Vzz_1e21_V_per_m2": -1.37, "asymmetry": 0.1, "isotope": "91Zr", "quadrupole_coupling_size_MHz": 5.82, "highest_NQR_line_MHz": 1.74}, "Se": {"Vzz_1e21_V_per_m2": 49.9, "asymmetry": 0.02}, "S": {"Vzz_1e21_V_per_m2": 19.2, "asymmetry": 0.01, "isotope": "33S", "quadrupole_coupling_size_MHz": 32.3, "highest_NQR_line_MHz": 16.1}, "I1": {"Vzz_1e21_V_per_m2": -26.7, "asymmetry": 0.65, "Vzz_axis": "at 88° to its shortest bond (to Zr)", "isotope": "127I", "quadrupole_coupling_size_MHz": 443, "highest_NQR_line_MHz": 124}, "I2": {"Vzz_1e21_V_per_m2": -24.9, "asymmetry": 0.79, "Vzz_axis": "at 89° to its shortest bond (to Zr)", "isotope": "127I", "quadrupole_coupling_size_MHz": 414, "highest_NQR_line_MHz": 113}}}, "ground_state": {"method": "r²SCAN+rVV10", "program": "dft", "energy_above_hull_meV_per_atom": 11, "magnetic_order": "none"}, "notes_on_the_results": {"notes": ["By Löwdin's projections, I1's p orbital along the axis of Vzz holds 1.88 electrons, and the two across it 1.70 each on average; I2's p orbital along the axis of Vzz holds 1.87 electrons, and the two across it 1.70 each on average. These counts move charge from anions to cations, so they compare only between sites with like neighbours, and to about 0.03 electron. In our tests an imbalance of under 0.2 electron followed the gradient poorly."]}, "run_times": {"this_property": ["r²SCAN+rVV10 single point with electric field gradients (10 atoms, 5×5×5 k-mesh): 20 s on 16 vCPUs (Intel Xeon).", "r²SCAN+rVV10 single point (10 atoms, 5×5×5 k-mesh): 14 s on 16 vCPUs (AMD EPYC).", "Together these used 9.1 vCPU-minutes."]}}